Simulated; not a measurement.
{"formula": "Ba2Ca(PO4)2", "space_group": "C2/m", "property": "orbital make-up of the electronic states", "method": {"name": "r²SCAN, with Löwdin's projections of the states", "program": "our DFT code", "known_error": "In our tests on 61 crystals, our DFT code and VASP agreed within 0.05 eV on a centre and 1 point on a share nine times in ten, but another choice of orbitals often changes a share by 10 to 60% of itself, and typically moves a centre by 0.1 eV, or by 0.3 for an early metal's d and 0.7 for a metal's p."}, "notes": ["Our DFT code projects the states on free atoms' orbitals, made orthogonal by Löwdin's method, and our own script averages over energy, so counts and shares are approximate.", "A shell's centre is the mean energy of the middle 80% of its filled states, over all its element's atoms, and its marks are the means around their 10% and 90% points. Its count includes its share of the bonds, so a formally empty shell has one too.", "What a shell has below the lowest energy that is counted, as in the 2s bands of N, O and F, is left out, so its count can be short.", "Energies are from the valence-band top, and states are counted down to −12 eV, or −17 for Ba 5p. A shell may have gaps between its marks, so its centre is a mean and needn't be a level. Weight in a distant band can pull a mark far out, and the centre too.", "The shares of the highest filled and the lowest empty state are means over any states that are degenerate with them. Those within 0.3 eV can differ, since a flatter band nearby can outweigh that state.", "The empty d shells of Ba and Ca are projected on for the shares, and not for the counts.", "The d shells of Ba and Ca are wide enough to take in part of the neighbours' states, so their weight in the filled states can be too high.", "These states are calculated without spin–orbit coupling, which would split Ba 5p.", "The remaining notes are on the crystal's structure and ground state.", "The gap in r²SCAN is typically 20 to 30% too narrow, by our tests."], "caution": "Some of these results are doubtful; see the notes after them.", "values": {"filled_shells": {"Ba 5p": {"electrons_per_atom": 5.9, "centre_eV": -10.1, "lower_mark_eV": -10.2, "upper_mark_eV": -9.0}, "P 3p": {"electrons_per_atom": 1.0, "centre_eV": -4.48, "lower_mark_eV": -4.9, "upper_mark_eV": -3.0}, "O 2p": {"electrons_per_atom": 5.2, "centre_eV": -2.2, "lower_mark_eV": -5.3, "upper_mark_eV": -0.3}}, "shares_within_0.3_eV_of_the_valence_band_top_percent": {"O 2p": 96, "Ba 5d": 1, "the rest": 2}, "shares_within_0.3_eV_of_the_conduction_band_bottom_percent": {"Ca 3d": 27, "Ba 5d": 6, "O 2p": 2, "P 3p": 1, "the rest": 65}, "shares_of_the_highest_filled_state_percent": {"O 2p": 98, "the rest": 2}, "shares_of_the_lowest_empty_state_percent": {"Ca 3d": 24, "Ba 5d": 4, "P 3p": 1, "the rest": 70}}, "structure": {"cell": {"a": 12.39, "b": 5.45, "c": 6.821, "beta": 104.79}, "sites": [["Ba", "4i", 0.3267, 0, 0.287], ["Ca", "2a", 0, 0, 0], ["P", "4i", 0.3517, 0, 0.7916], ["O", "4i", 0.2373, 0, 0.6348], ["O", "4i", 0.4473, 0, 0.6856], ["O", "8j", 0.141, 0.2702, 0.0716]], "relaxed_in": "r²SCAN", "starting_structure": "a calculated one, made by putting other elements into a structure from the Materials Project or the Crystallography Open Database and relaxing it with the learned potential PET-OMat"}, "ground_state": {"method": "r²SCAN", "program": "our DFT code", "energy_above_hull_meV_per_atom": 60, "magnetic_order": "none"}, "notes_on_the_results": {"notes": ["The highest energy at which Ba 5p holds most of the states is −9.89 eV, and the next band begins 2.70 eV above that.", "The rest of the states lies in shells that aren't named, such as most elements' outer s, or in no orbital, as between the atoms. At the conduction-band bottom it is so large that the named shells are a poor description. Most metals' empty p shells aren't projected on, so their neighbours' counts and shares take in part of that weight."]}, "run_times": {"this_property": ["Our DFT code, r²SCAN single point with density of states, 2 runs (13 atoms, 100 k-points, 1,089-point k-mesh for the density of states): 29 to 32 s each on 16 vCPUs (AMD EPYC).", "Of these, the runs added for the analysis of the shells (methods run: r²SCAN) used 8.5 vCPU-minutes.", "Of these, the runs added for the analysis of the band edges (methods run: r²SCAN) used 7.7 vCPU-minutes.", "A calculation may also rest on runs that weren't added for it."]}}